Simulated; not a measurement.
{"formula": "Sr3Rh2Sb4", "space_group": "C2/m", "property": "electric field gradients and quadrupole couplings", "method": {"name": "r²SCAN+rVV10", "program": "dft", "known_error": "In our tests on 74 crystals, 83 quadrupole couplings of various elements lay typically 10% from the measured ones, and within 25% four times in five, though small ones can be far off."}, "notes": ["The gradients are for atoms at rest. Vzz is the tensor's principal value of largest size. A coupling is the size of eQVzz/h, for the isotope's tabulated quadrupole moment Q (Stone, IAEA, INDC(NDS)-0833, 2021). A site's number counts its element's sites in the structure's order.", "Spin–orbit coupling is left out, which can move the gradients at and beside Sb. In our tests it moved some heavy elements' by next to nothing, and Bi's in Bi₂Se₃ by over half."], "caution": "Some of these results are doubtful; see the notes after them.", "values": {"sites": {"Sr1": {"Vzz_1e21_V_per_m2": 2.41, "asymmetry": 0.08, "isotope": "87Sr", "quadrupole_coupling_size_MHz": 17.8, "highest_NQR_line_MHz": 2.96}, "Sr2": {"Vzz_1e21_V_per_m2": 2.14, "asymmetry": 0.43, "isotope": "87Sr", "quadrupole_coupling_size_MHz": 15.8, "highest_NQR_line_MHz": 2.59}, "Rh": {"Vzz_1e21_V_per_m2": 2.35, "asymmetry": 0.17}, "Sb1": {"Vzz_1e21_V_per_m2": 18.9, "asymmetry": 0.19, "Vzz_axis": "at 72° to its shortest bond (to Rh)", "isotope": "121Sb", "quadrupole_coupling_size_MHz": 248, "highest_NQR_line_MHz": 73.8}, "Sb2": {"Vzz_1e21_V_per_m2": -34.3, "asymmetry": 0.25, "Vzz_axis": "at 64° to its shortest bond (to Rh)", "isotope": "121Sb", "quadrupole_coupling_size_MHz": 450, "highest_NQR_line_MHz": 133}}}, "structure": {"cell": {"a": 11.973, "b": 4.65, "c": 9.047, "beta": 106.83}, "sites": [["Sr", "2a", 0, 0, 0], ["Sr", "4i", 0.383, 0, 0.3048], ["Rh", "4i", 0.2992, 0, 0.614], ["Sb", "4i", 0.1025, 0, 0.3919], ["Sb", "4i", 0.2924, 0, 0.9062]], "relaxed_in": "r²SCAN+rVV10", "starting_structure": "a calculated one from the Alexandria database"}, "ground_state": {"method": "r²SCAN+rVV10", "program": "dft", "energy_above_hull_meV_per_atom": 84, "magnetic_order": "none"}, "notes_on_the_results": {"notes": ["By Löwdin's projections, Sb1's p orbital along the axis of Vzz holds 1.08 electrons, and the two across it 1.20 each on average; Sb2's p orbital along the axis of Vzz holds 1.40 electrons, and the two across it 1.05 each on average. These counts move charge from anions to cations, so they compare only between sites with like neighbours, and to about 0.03 electron. In our tests such counts followed large changes of a gradient, but not always those of about 10%.", "At Sr1, Sr2 and Rh, a coarser mesh of k-points may change the gradient by up to a quarter, or by 0.04 × 10²¹ V/m² where it is small."]}, "run_times": {"this_property": ["r²SCAN+rVV10 single point with electric field gradients, 2 runs (9 atoms): 19 s (810 k-points) and 37 s (1,728 k-points) on 16 vCPUs (AMD EPYC).", "r²SCAN+rVV10 single point (9 atoms, 450 k-points): 20 s on 16 vCPUs (AMD EPYC).", "Together these used 20 vCPU-minutes."]}}